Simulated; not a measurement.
{"formula": "MnGa2SeS3", "space_group": "P1", "property": "relaxed structure and formation energy", "method": {"name": "r²SCAN", "program": "dft", "known_error": "On compounds other than oxides and halides in our tests, it missed measured formation enthalpies by 0.06 eV per atom and volumes by 1.6% on average. Its competing phases and elements may have used any of our builds. Put on one zero, their energies agreed within 0.13 meV per atom in nine of ten, but about one magnetic run in fifty ended in another state."}, "notes": ["A learned potential took the relaxation's first steps, and DFT finished it. No distortion of lower symmetry was looked for, except any that an order of spins or orbitals brings, so the crystal may be unstable against one.", "The hull is built from a list of measured and predicted phases of these elements, in the same method. Most of those were relaxed by a learned potential and then loosely by DFT, which in a few left the potential's cell as it was.", "In our tests the cohesive energies of 22 transition metals missed by 0.4 eV per atom on average, and a compound carries its elements' errors in proportion.", "A label such as Ga1 counts that element's sites, in the structure's order.", "Our list of phases has no other structure of this formula, so none was compared.", "Its gap is called direct or indirect in the zone of the magnetic cell, which is twice as large as the crystal's primitive cell and folds its bands.", "r²SCAN can choose the wrong magnetic order, or give one to a crystal that really has none."], "caution": "Some of these results are doubtful; see the notes after them.", "values": {"formation_energy_eV_per_atom": -0.884, "energy_above_hull_meV_per_atom": 3, "cohesive_energy_eV_per_atom": 3.78, "band_gap_eV": 2.41, "gap_is_direct": false, "least_direct_gap_eV": 2.44, "density_g_per_cm3": 3.86, "volume_Å3_per_atom": 22.69, "magnetic_order": "antiferromagnetic", "kind_of_order_is_decided_in_this_method": true, "net_moment_μB_per_formula_unit": 0.0, "dimensions_of_bonding": 3, "is_polar": true, "nearest_neighbours_Å": {"Ga–S": 2.29, "Ga–Se": 2.4, "Mn–S": 2.42}, "neighbours": {"Mn": "3 S at 2.42 Å and 1 Se at 2.55 Å [MnS₃Se tetrahedron, angles 105 to 114°]", "Ga1 and Ga2": "3 S at 2.29 to 2.30 Å and 1 Se at 2.40 to 2.41 Å [GaS₃Se tetrahedron, angles 105 to 116°]", "Se": "2 Ga at 2.40 and 2.41 Å and 1 Mn at 2.55 Å", "S1, S2 and S3": "2 Ga at 2.29 to 2.30 Å and 1 Mn at 2.42 Å"}, "shortest_distances_of_other_pairs_Å": {"Mn–Ga": 3.73, "Ga–Ga": 3.76}, "lowest_mixture_of_other_formulas": [{"formula": "MnGa2S4", "space_group": "I-4", "share_of_atoms": 0.667, "formation_energy_eV_per_atom": -0.919, "structure_is_from": "the Materials Project"}, {"formula": "Ga2Se3", "space_group": "Cc", "share_of_atoms": 0.238, "formation_energy_eV_per_atom": -0.704, "structure_is_from": "the Materials Project"}, {"formula": "MnS", "space_group": "F-43m", "share_of_atoms": 0.095, "formation_energy_eV_per_atom": -1.12, "structure_is_from": "the Materials Project"}], "energy_above_that_mixture_meV_per_atom": 3}, "structure": {"cell": {"a": 5.486, "b": 5.558, "c": 6.459, "alpha": 114.55, "beta": 114.6, "gamma": 90.58}, "sites": [["Mn", "1a", 0, 0, 0], ["Ga", "1a", 0.2323, 0.7448, 0.4866], ["Ga", "1a", 0.4854, 0.5056, 0.9913], ["Se", "1a", 0.6044, 0.1344, 0.7164], ["S", "1a", 0.1189, 0.6152, 0.7336], ["S", "1a", 0.3742, 0.3959, 0.2507], ["S", "1a", 0.8583, 0.8654, 0.2509]], "relaxed_in": "r²SCAN", "before_relaxation": {"source": "a calculated one from the Open Quantum Materials Database", "space_group": "P1", "cell": {"a": 5.497, "b": 5.532, "c": 6.497, "alpha": 114.17, "beta": 114.44, "gamma": 90.71}, "sites": [["Mn", "1a", 0, 0, 0], ["Ga", "1a", 0.2304, 0.7457, 0.4881], ["Ga", "1a", 0.4849, 0.5101, 0.9953], ["Se", "1a", 0.6082, 0.1375, 0.7202], ["S", "1a", 0.113, 0.6166, 0.7362], ["S", "1a", 0.3724, 0.3923, 0.2524], ["S", "1a", 0.8591, 0.8739, 0.2528]]}}, "notes_on_the_results": {"notes": ["Through its 1 Se and 3 S, Mn shares corners with 8 Ga. Through its 1 Se and 3 S, each Ga shares corners with 4 Mn and 4 Ga (Ga–S/Se–Ga 108 to 111°).", "The formation energy is relative to antiferromagnetic δ-Mn (lower in r²SCAN than its usual form), α-Ga, trigonal Se and orthorhombic S₈.", "The MnS in the mixture lies 45 meV per atom below its usual form, which is in space group Fm-3m (COD 9008675).", "The relaxed crystal is itself among the listed phases, one from OQMD.", "Without a U, the gap in r²SCAN of a compound with moments on an open d shell can be several times too narrow."]}, "run_times": {"relaxation_and_ground_state": ["The learned potential PET-OMat, first guess at the structure, which DFT may not use (7 atoms): 9 s on 4 vCPUs (AMD EPYC).", "r²SCAN single point, 10 runs (spin-polarised): from 13 s (7 atoms, 64 k-points, light settings) to 21 s (14 atoms, 32 k-points, light settings) on 4 vCPUs (AMD EPYC), summing to 3.0 min.", "r²SCAN single point, 3 runs (spin-polarised): from 19 s (7 atoms, 288 k-points) to 29 s (14 atoms, 144 k-points) on 16 vCPUs (AMD EPYC), summing to 73 s.", "r²SCAN relaxation (7 atoms, 64 k-points, spin-polarised, 6 steps): 19 s on 16 vCPUs (AMD EPYC).", "r²SCAN single point with band energies, 2 runs (14 atoms, 144 k-points, spin-polarised): 36 s (bands at 29 k-points) and 56 s (bands at 102 k-points) on 16 vCPUs (AMD EPYC).", "Together these used 62 vCPU-minutes."]}}